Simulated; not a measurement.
{"formula": "Cr2NiRh2", "space_group": "C2/m", "property": "magnetic ordering temperature, exchange couplings and magnons", "method": {"name": "r²SCAN linear response, with a classical Monte Carlo", "program": "The DFT code and UppASD 6.0.2"}, "notes": ["The spins are turned slightly, with all the electrons free to relax, and the energy is mapped on E = −Σ J e·e over pairs of unit vectors, so a positive J favours parallel spins.", "The Curie–Weiss temperature is much rougher than an ordering temperature, and can have the wrong sign where couplings compete.", "A coupling's neighbours are the number of such pairs that an atom of its first site has, on average.", "The remaining notes are on the crystal's structure and ground state.", "r²SCAN puts the magnetic metals Cr, Fe and Co too low in energy beside many of their compounds, so one that has been made can seem unstable, most of all where that element is among its competing phases.", "r²SCAN can give a metal moments that are too large, or that the real one lacks, and can choose the wrong order.", "r²SCAN's large moments on Cr made several metals' volumes over 5% too large in our tests."], "caution": "Some of these results are doubtful; see the notes after them.", "values": {"neel_temperature_K": 658, "mean_field_temperature_K": 887, "curie_weiss_temperature_K": -1170, "model_keeps_the_order": true, "magnon_bandwidth_meV": 252, "fastest_magnon_speed_km_per_s": 120, "slowest_magnon_speed_km_per_s": 85, "mean_spins_with_what_they_induce_μB": {"Cr": 2.05}, "chief_couplings": [{"pair": "Cr–Cr", "distance_Å": 2.66, "neighbours": 3, "spins": "opposed", "J_meV": -59.3}, {"pair": "Cr–Cr", "distance_Å": 3.66, "neighbours": 1, "spins": "opposed", "J_meV": -12.2}, {"pair": "Cr–Cr", "distance_Å": 3.73, "neighbours": 2, "spins": "parallel", "J_meV": -9.5}, {"pair": "Cr–Cr", "distance_Å": 4.49, "neighbours": 2, "spins": "opposed", "J_meV": -14.9}, {"pair": "Cr–Cr", "distance_Å": 4.53, "neighbours": 4, "spins": "parallel", "J_meV": -11.0}, {"pair": "Cr–Cr", "distance_Å": 4.58, "neighbours": 2, "spins": "opposed", "J_meV": -24.1}, {"pair": "Cr–Cr", "distance_Å": 4.58, "neighbours": 4, "spins": "parallel", "J_meV": -6.2}, {"pair": "Cr–Cr", "distance_Å": 5.22, "neighbours": 2, "spins": "opposed", "J_meV": 9.4}, {"pair": "Cr–Cr", "distance_Å": 6.95, "neighbours": 14, "spins": "43% opposed", "J_meV": {"from": -5.1, "to": 5.4}}]}, "structure": {"cell": {"a": 8.262, "b": 3.73, "c": 5.873, "beta": 134.45}, "sites": [["Cr", "4i", 0.2059, 0, 0.612], ["Ni", "2a", 0, 0, 0], ["Rh", "4i", 0.4061, 0, 0.2003]], "relaxed_in": "r²SCAN", "starting_structure": "a calculated one from the Alexandria database"}, "ground_state": {"method": "r²SCAN", "program": "dft", "energy_above_hull_meV_per_atom": 87, "magnetic_order": "antiferromagnetic"}, "notes_on_the_results": {"notes": ["In this calculation it is a metal.", "All of one atom's couplings add up to: Cr +229 meV. In such a sum each counts as positive where it favours this order. The model fades them out between 12 and 24 Å, and each sum is of the faded ones, though the chief couplings are given whole. In the model, parallel spins lie 267 meV per spin above this order, with the structure held.", "In the model this order is stable against every small turn, so no spiral, canting or other order lies lower.", "Couplings that oppose this order cancel 45% of those that favour it. The Monte Carlo's figure is sensitive to errors in that share.", "The magnons are from linear spin-wave theory without anisotropy. The higher magnons would be broadened by the electrons' spin flips.", "The response is on a k-mesh of 1,764 points, with a smearing of 0.1 eV.", "A metal's distant couplings converge slowly. In our test on 142 metals of up to 16 atoms, by the force theorem, a k-mesh 1.5 times as fine, with the couplings faded out by 36 Å, changed the mean-field temperature by a median 1%. It changed those stiffnesses and magnon speeds that we would give as values by a median 3%, and one in ten by over 14%, and it reversed the order's stability against small turns in 9 of the metals."]}, "run_times": {"this_property": ["r²SCAN single point (5 atoms, 245 k-points, spin-polarised, light settings): 14 s on 4 vCPUs (Intel Xeon).", "r²SCAN single point with exchange couplings (5 atoms, 1,764 k-points, spin-polarised): 13 min on 16 vCPUs (Intel Xeon).", "UppASD, classical Heisenberg Monte Carlo temperature scan with the model's ground state and spin waves (2 spins and 1,790 couplings per cell, supercells of some thousands of spins): 9.2 min on 4 vCPUs (Intel Xeon).", "Together these used 4.0 vCPU-hours."]}}